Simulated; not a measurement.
{"material": "amorphous Al₀.₅Ti₀.₅O₁.₅N₀.₁₇ on 3C-SiC", "family": "amorphous insulators on silicon, germanium and other cubic channels", "design": {"channel": "3C-SiC", "host": "Ti", "guest": "Al", "share": 0.5, "nitrogen": 0.1}, "what": "one periodic stack of amorphous Al₀.₅Ti₀.₅O₁.₅N₀.₁₇ and 3C-SiC(001), with two interfaces", "formula": "Al17Ti17C60N7O69Si70", "method": "A stack is periodic, with two abrupt interfaces on 3C-SiC(001), and has no native oxide, interlayer, hydrogen or fixed charge. Both of the channel's faces end in Si. The insulator has just enough extra anions to take the electrons of the faces' cut bonds. The insulator was melted and quenched between the faces by the learned potential PET-MAD, with every mass set to 25 u, under restraints that keep the channel whole, its back bonds free of anions, the anions apart and the film unpolarised. Then r²SCAN relaxed it for up to about eight steps at one k-point, with the channel's inner planes held, and lined up the two sides by the potentials at their atoms. The insulator's edges are medians over 6 cells of the glass alone, which PET-MAD quenched and r²SCAN relaxed. They are from PBE0 with 1/ε∞ of exact exchange, in one snapshot of PET-MAD's zero-point and 300 K vibrations. The channel's edges are HSE06's at r²SCAN's lattice, with the valence edge raised as spin–orbit coupling raises r²SCAN's. The code is our DFT code, but for the channel's lattice and spin–orbit shift and the glass's ε∞, which are VASP's.", "check_against_measurements": {"summary": "This method failed its check, against internal photoemission from one group on 12 channels and photoemission from seven groups on silicon. Between channels, a change in the insulator's conduction edge over the channel's valence edge was 0.68 eV off (root mean square), where 0.5 was allowed and predicting no change gives 0.70. A change of insulator was 0.69 eV off for electrons, against 0.64, and 0.87 for holes, against 0.92. Without silica, both were about twice as far off as predicting no change. Against internal photoemission, the conduction edges of insulators other than silica lay 0.5 eV too low on silicon, on average, and 0.5 eV too high on germanium. Barriers for holes were 0.7 eV too high on average, and Al₂O₃'s and HfO₂'s on silicon 0.9 to 2.3 eV too high. Nine of the alloy channels weren't compared, SiGe among them. The channel's gap, which the barrier for electrons subtracts, is unchecked, as are the density, the permittivity and the bonds.", "properties": {}}, "caveats": ["The potential feels no long-range field, and it sets where the ions near the interface end up, and so the interface's dipole. Melting eight pairs again in r²SCAN moved their mean barriers by up to 0.7 eV, and the standard errors leave that out.", "A stack has a gap if r²SCAN gives it over 0.3 eV at its one k-point. The others are averaged in, and the mean is unsound if they are the majority.", "By our own rule, a cell is partly crystallised if its cations' strongest Bragg peak is over half a perfect crystal's. Glassy ones have 0.15 to 0.4 of it, and some lie between.", "The hybrid's gaps of these glasses can miss those of real films by about 2 eV either way. Silica's is 9.9 eV against a measured 8.9 (Afanas'ev and Stesmans, 2000)."], "this_stack": {"electron_barrier_ev": 0.473, "hole_barrier_ev": 2.177, "r2scan_gap_at_one_k_point_ev": 1.492}, "mean_of_all_stacks": {"electron_barrier_ev": 0.93, "hole_barrier_ev": 1.72, "percent_with_a_gap": 100.0}, "partly_crystallised": false, "strongest_bragg_peak_of_the_cations": 0.408, "mean_atom_of_the_channel_faces": {"bonds_to_insulator_anions": 2.0, "bonds_to_insulator_cations": 0.05, "bonds_along_the_face": 0.0, "share_with_under_four_bonds": 0.0}, "largest_force_left_ev_angstrom": 0.268, "quench_ps": 14.4, "structure_from_learned_potential": {"lattice_angstrom": [[8.708, 4.354, 0.0], [-4.354, 8.708, 0.0], [0.0, 0.0, 29.861]], "sites_fractional": [["Si", 0.0037, 0.0048, 0.4353], ["Si", 0.2964, 0.1026, 0.4356], ["Si", 0.2225, 0.4234, 0.4413], ["Si", 0.5104, 0.5023, 0.4354], ["Si", 0.4354, 0.8034, 0.4407], ["Si", 0.7182, 0.9072, 0.4366], ["Si", 0.5811, 0.1941, 0.4341], ["Si", 0.8621, 0.2831, 0.4414], ["Si", 0.7759, 0.5966, 0.4391], ["Si", 0.0634, 0.7056, 0.4412], ["C", 0.246, 0.26, 0.4033], ["C", 0.3514, 0.9449, 0.4037], ["C", 0.4548, 0.6536, 0.4008], ["C", 0.5463, 0.3497, 0.3992], ["C", 0.6497, 0.0494, 0.3995], ["C", 0.7494, 0.7501, 0.4005], ["C", 0.8393, 0.4434, 0.4042], ["C", 0.9438, 0.1538, 0.4016], ["C", 0.046, 0.8516, 0.3998], ["C", 0.1499, 0.5613, 0.4045], ["Si", 0.0964, 0.2049, 0.366], ["Si", 0.2002, 0.8964, 0.3656], ["Si", 0.2996, 0.6054, 0.3657], ["Si", 0.3963, 0.3022, 0.3642], ["Si", 0.4998, 0.9974, 0.3645], ["Si", 0.6019, 0.7016, 0.3638], ["Si", 0.6978, 0.3978, 0.3641], ["Si", 0.7986, 0.1005, 0.3638], ["Si", 0.8985, 0.7994, 0.364], ["Si", 0.9971, 0.4988, 0.3674], ["C", 0.15, 0.05, 0.3281], ["C", 0.45, 0.15, 0.3281], ["C", 0.35, 0.45, 0.3281], ["C", 0.65, 0.55, 0.3281], ["C", 0.55, 0.85, 0.3281], ["C", 0.85, 0.95, 0.3281], ["C", 0.75, 0.25, 0.3281], ["C", 0.05, 0.35, 0.3281], ["C", 0.95, 0.65, 0.3281], ["C", 0.25, 0.75, 0.3281], ["Si", 0.0, 0.0, 0.2916], ["Si", 0.3, 0.1, 0.2916], ["Si", 0.2, 0.4, 0.2916], ["Si", 0.5, 0.5, 0.2916], ["Si", 0.4, 0.8, 0.2916], ["Si", 0.7, 0.9, 0.2916], ["Si", 0.6, 0.2, 0.2916], ["Si", 0.9, 0.3, 0.2916], ["Si", 0.8, 0.6, 0.2916], ["Si", 0.1, 0.7, 0.2916], ["C", 0.25, 0.25, 0.2552], ["C", 0.35, 0.95, 0.2552], ["C", 0.45, 0.65, 0.2552], ["C", 0.55, 0.35, 0.2552], ["C", 0.65, 0.05, 0.2552], ["C", 0.75, 0.75, 0.2552], ["C", 0.85, 0.45, 0.2552], ["C", 0.95, 0.15, 0.2552], ["C", 0.05, 0.85, 0.2552], ["C", 0.15, 0.55, 0.2552], ["Si", 0.1, 0.2, 0.2187], ["Si", 0.2, 0.9, 0.2187], ["Si", 0.3, 0.6, 0.2187], ["Si", 0.4, 0.3, 0.2187], ["Si", 0.5, 1.0, 0.2187], ["Si", 0.6, 0.7, 0.2187], ["Si", 0.7, 0.4, 0.2187], ["Si", 0.8, 0.1, 0.2187], ["Si", 0.9, 0.8, 0.2187], ["Si", 1.0, 0.5, 0.2187], ["C", 0.15, 0.05, 0.1823], ["C", 0.45, 0.15, 0.1823], ["C", 0.35, 0.45, 0.1823], ["C", 0.65, 0.55, 0.1823], ["C", 0.55, 0.85, 0.1823], ["C", 0.85, 0.95, 0.1823], ["C", 0.75, 0.25, 0.1823], ["C", 0.05, 0.35, 0.1823], ["C", 0.95, 0.65, 0.1823], ["C", 0.25, 0.75, 0.1823], ["Si", 0.0, 0.0, 0.1458], ["Si", 0.3, 0.1, 0.1458], ["Si", 0.2, 0.4, 0.1458], ["Si", 0.5, 0.5, 0.1458], ["Si", 0.4, 0.8, 0.1458], ["Si", 0.7, 0.9, 0.1458], ["Si", 0.6, 0.2, 0.1458], ["Si", 0.9, 0.3, 0.1458], ["Si", 0.8, 0.6, 0.1458], ["Si", 0.1, 0.7, 0.1458], ["C", 0.25, 0.25, 0.1094], ["C", 0.35, 0.95, 0.1094], ["C", 0.45, 0.65, 0.1094], ["C", 0.55, 0.35, 0.1094], ["C", 0.65, 0.05, 0.1094], ["C", 0.75, 0.75, 0.1094], ["C", 0.85, 0.45, 0.1094], ["C", 0.95, 0.15, 0.1094], ["C", 0.05, 0.85, 0.1094], ["C", 0.15, 0.55, 0.1094], ["Si", 0.0996, 0.1933, 0.0734], ["Si", 0.1959, 0.8959, 0.0717], ["Si", 0.301, 0.5976, 0.0739], ["Si", 0.4, 0.3002, 0.0744], ["Si", 0.4985, 0.0027, 0.074], ["Si", 0.6035, 0.7042, 0.0716], ["Si", 0.7001, 0.407, 0.0732], ["Si", 0.7974, 0.1011, 0.0735], ["Si", 0.8996, 0.8001, 0.0698], ["Si", 0.0019, 0.4999, 0.0732], ["C", 0.1413, 0.0413, 0.0334], ["C", 0.4465, 0.1523, 0.0382], ["C", 0.3534, 0.4482, 0.038], ["C", 0.6578, 0.5586, 0.0332], ["C", 0.5473, 0.8566, 0.0367], ["C", 0.8395, 0.9534, 0.0338], ["C", 0.7468, 0.2552, 0.0395], ["C", 0.0526, 0.345, 0.0397], ["C", 0.9584, 0.6477, 0.0327], ["C", 0.2501, 0.7435, 0.0366], ["Si", 0.9768, 0.0154, 0.9942], ["Si", 0.2995, 0.093, 0.0023], ["Si", 0.2061, 0.3797, 0.0044], ["Si", 0.5001, 0.5076, 0.0018], ["Si", 0.3981, 0.7999, 0.0027], ["Si", 0.6776, 0.9339, 0.998], ["Si", 0.5932, 0.2203, 0.004], ["Si", 0.9, 0.3, 0.0056], ["Si", 0.8203, 0.5846, 0.9929], ["Si", 0.1209, 0.6665, 0.9971], ["O", 0.5383, 0.2438, 0.6276], ["Ti", 0.2903, 0.422, 0.5827], ["Ti", 0.5717, 0.7248, 0.7358], ["Ti", 0.1441, 0.7021, 0.8908], ["Al", 0.4661, 0.1272, 0.5889], ["Al", 0.7019, 0.9095, 0.8147], ["O", 0.6694, 0.8488, 0.9515], ["Al", 0.1839, 0.0732, 0.5704], ["O", 0.9531, 0.9298, 0.9493], ["O", 0.7737, 0.7673, 0.6251], ["O", 0.8562, 0.4968, 0.7161], ["Al", 0.5743, 0.8507, 0.9005], ["O", 0.3207, 0.5628, 0.7393], ["O", 0.1232, 0.0643, 0.8246], ["O", 0.5178, 0.3152, 0.7574], ["O", 0.1404, 0.4517, 0.4873], ["O", 0.4579, 0.9782, 0.8851], ["O", 0.2332, 0.3221, 0.7886], ["N", 0.8643, 0.9526, 0.4674], ["O", 0.2534, 0.2389, 0.9767], ["Ti", 0.0042, 0.4156, 0.5269], ["O", 0.546, 0.3612, 0.9762], ["O", 0.8547, 0.4287, 0.9757], ["N", 0.527, 0.7491, 0.5727], ["O", 0.9404, 0.2863, 0.489], ["N", 0.7481, 0.7851, 0.7219], ["O", 0.3656, 0.084, 0.7949], ["O", 0.5498, 0.6797, 0.8833], ["O", 0.0276, 0.0467, 0.5443], ["O", 0.44, 0.1486, 0.4621], ["Al", 0.3384, 0.6304, 0.6785], ["O", 0.3764, 0.737, 0.4878], ["O", 0.2957, 0.5976, 0.5514], ["Al", 0.2631, 0.386, 0.8479], ["O", 0.0359, 0.7756, 0.5811], ["O", 0.9217, 0.635, 0.4619], ["Al", 0.3764, 0.4203, 0.7696], ["O", 0.6618, 0.072, 0.7934], ["O", 0.977, 0.5898, 0.6353], ["N", 0.5531, 0.7967, 0.7957], ["O", 0.1102, 0.3785, 0.5766], ["O", 0.2231, 0.8492, 0.8619], ["O", 0.2765, 0.9127, 0.558], ["Ti", 0.5648, 0.4471, 0.6347], ["O", 0.0291, 0.142, 0.7468], ["Ti", 0.6681, 0.8843, 0.578], ["Ti", 0.3149, 0.0494, 0.8563], ["O", 0.3165, 0.206, 0.5684], ["O", 0.8839, 0.5358, 0.5466], ["Ti", 0.8089, 0.8842, 0.6717], ["O", 0.273, 0.7431, 0.6331], ["O", 0.2408, 0.0821, 0.7115], ["O", 0.8016, 0.2889, 0.7751], ["O", 0.8034, 0.0755, 0.7053], ["O", 0.323, 0.4679, 0.6398], ["O", 0.5243, 0.5792, 0.6789], ["Al", 0.0868, 0.7475, 0.6392], ["O", 0.1584, 0.513, 0.9759], ["O", 0.7318, 0.8847, 0.8724], ["Ti", 0.1525, 0.6737, 0.7531], ["O", 0.4463, 0.6541, 0.9765], ["O", 0.9462, 0.1709, 0.9757], ["Al", 0.8507, 0.8201, 0.9163], ["O", 0.3525, 0.9472, 0.9765], ["Ti", 0.6456, 0.1495, 0.6714], ["Al", 0.5165, 0.136, 0.7685], ["Ti", 0.0599, 0.1048, 0.678], ["Al", 0.3761, 0.9785, 0.6894], ["Ti", 0.9649, 0.8887, 0.5215], ["O", 0.141, 0.7471, 0.9499], ["O", 0.8808, 0.9402, 0.7984], ["Al", 0.692, 0.3973, 0.7448], ["O", 0.1704, 0.846, 0.7735], ["N", 0.6312, 0.5621, 0.4732], ["Al", 0.3813, 0.8395, 0.5995], ["O", 0.5776, 0.8654, 0.4636], ["O", 0.1476, 0.0822, 0.6282], ["O", 0.5192, 0.0752, 0.7117], ["O", 0.9976, 0.9011, 0.6687], ["O", 0.6851, 0.3301, 0.6874], ["N", 0.1023, 0.7892, 0.4894], ["O", 0.8392, 0.6646, 0.9466], ["Ti", 0.0569, 0.8896, 0.8209], ["O", 0.5791, 0.0335, 0.5565], ["O", 0.4995, 0.4561, 0.5716], ["Ti", 0.8496, 0.119, 0.7641], ["Ti", 0.8879, 0.4395, 0.6594], ["O", 0.799, 0.8053, 0.5435], ["Al", 0.8302, 0.6377, 0.752], ["Ti", 0.5438, 0.6286, 0.8262], ["O", 0.1379, 0.6791, 0.6951], ["Ti", 0.4958, 0.6106, 0.531], ["O", 0.4062, 0.4871, 0.8244], ["O", 0.7123, 0.2393, 0.4634], ["O", 0.6397, 0.0857, 0.9759], ["O", 0.2977, 0.2265, 0.8736], ["O", 0.1755, 0.5277, 0.8709], ["O", 0.9783, 0.2739, 0.6636], ["Al", 0.8821, 0.6705, 0.5852], ["O", 0.9873, 0.652, 0.7801], ["O", 0.7381, 0.4799, 0.6207], ["N", 0.66, 0.5643, 0.7736], ["O", 0.4181, 0.9917, 0.6309], ["Al", 0.2361, 0.7571, 0.5268], ["O", 0.7035, 0.0094, 0.6331], ["O", 0.9777, 0.7733, 0.8712], ["Al", 0.196, 0.1414, 0.7713], ["O", 0.4105, 0.8061, 0.7053], ["O", 0.3758, 0.4537, 0.464], ["O", 0.1503, 0.0603, 0.4603]]}, "structure_after_r2scan": {"lattice_angstrom": [[8.708, 4.354, 0.0], [-4.354, 8.708, 0.0], [0.0, 0.0, 29.861]], "sites_fractional": [["Si", 0.0048, 0.0062, 0.4319], ["Si", 0.2983, 0.0996, 0.435], ["Si", 0.2259, 0.4177, 0.4397], ["Si", 0.5127, 0.4997, 0.4337], ["Si", 0.4379, 0.7971, 0.4432], ["Si", 0.7204, 0.9058, 0.4365], ["Si", 0.5837, 0.1938, 0.4337], ["Si", 0.8658, 0.2811, 0.441], ["Si", 0.7844, 0.5959, 0.438], ["Si", 0.072, 0.7038, 0.4417], ["C", 0.2473, 0.2566, 0.4026], ["C", 0.3533, 0.9412, 0.4046], ["C", 0.4569, 0.6529, 0.401], ["C", 0.549, 0.3477, 0.3984], ["C", 0.6518, 0.0485, 0.3998], ["C", 0.7518, 0.7498, 0.4004], ["C", 0.8438, 0.4422, 0.4042], ["C", 0.9444, 0.1546, 0.4001], ["C", 0.0493, 0.849, 0.3997], ["C", 0.1528, 0.5588, 0.4046], ["Si", 0.0978, 0.2044, 0.3651], ["Si", 0.2023, 0.8956, 0.3656], ["Si", 0.3015, 0.6049, 0.3656], ["Si", 0.3977, 0.3016, 0.3638], ["Si", 0.5007, 0.9959, 0.3651], ["Si", 0.6028, 0.7022, 0.3639], ["Si", 0.7002, 0.3973, 0.364], ["Si", 0.7984, 0.1006, 0.3633], ["Si", 0.9005, 0.7988, 0.3639], ["Si", 0.9993, 0.4989, 0.3672], ["C", 0.15, 0.05, 0.3281], ["C", 0.45, 0.15, 0.3281], ["C", 0.35, 0.45, 0.3281], ["C", 0.65, 0.55, 0.3281], ["C", 0.55, 0.85, 0.3281], ["C", 0.85, 0.95, 0.3281], ["C", 0.75, 0.25, 0.3281], ["C", 0.05, 0.35, 0.3281], ["C", 0.95, 0.65, 0.3281], ["C", 0.25, 0.75, 0.3281], ["Si", 0.0, 0.0, 0.2916], ["Si", 0.3, 0.1, 0.2916], ["Si", 0.2, 0.4, 0.2916], ["Si", 0.5, 0.5, 0.2916], ["Si", 0.4, 0.8, 0.2916], ["Si", 0.7, 0.9, 0.2916], ["Si", 0.6, 0.2, 0.2916], ["Si", 0.9, 0.3, 0.2916], ["Si", 0.8, 0.6, 0.2916], ["Si", 0.1, 0.7, 0.2916], ["C", 0.25, 0.25, 0.2552], ["C", 0.35, 0.95, 0.2552], ["C", 0.45, 0.65, 0.2552], ["C", 0.55, 0.35, 0.2552], ["C", 0.65, 0.05, 0.2552], ["C", 0.75, 0.75, 0.2552], ["C", 0.85, 0.45, 0.2552], ["C", 0.95, 0.15, 0.2552], ["C", 0.05, 0.85, 0.2552], ["C", 0.15, 0.55, 0.2552], ["Si", 0.1, 0.2, 0.2187], ["Si", 0.2, 0.9, 0.2187], ["Si", 0.3, 0.6, 0.2187], ["Si", 0.4, 0.3, 0.2187], ["Si", 0.5, 1.0, 0.2187], ["Si", 0.6, 0.7, 0.2187], ["Si", 0.7, 0.4, 0.2187], ["Si", 0.8, 0.1, 0.2187], ["Si", 0.9, 0.8, 0.2187], ["Si", 1.0, 0.5, 0.2187], ["C", 0.15, 0.05, 0.1823], ["C", 0.45, 0.15, 0.1823], ["C", 0.35, 0.45, 0.1823], ["C", 0.65, 0.55, 0.1823], ["C", 0.55, 0.85, 0.1823], ["C", 0.85, 0.95, 0.1823], ["C", 0.75, 0.25, 0.1823], ["C", 0.05, 0.35, 0.1823], ["C", 0.95, 0.65, 0.1823], ["C", 0.25, 0.75, 0.1823], ["Si", 0.0, 0.0, 0.1458], ["Si", 0.3, 0.1, 0.1458], ["Si", 0.2, 0.4, 0.1458], ["Si", 0.5, 0.5, 0.1458], ["Si", 0.4, 0.8, 0.1458], ["Si", 0.7, 0.9, 0.1458], ["Si", 0.6, 0.2, 0.1458], ["Si", 0.9, 0.3, 0.1458], ["Si", 0.8, 0.6, 0.1458], ["Si", 0.1, 0.7, 0.1458], ["C", 0.25, 0.25, 0.1094], ["C", 0.35, 0.95, 0.1094], ["C", 0.45, 0.65, 0.1094], ["C", 0.55, 0.35, 0.1094], ["C", 0.65, 0.05, 0.1094], ["C", 0.75, 0.75, 0.1094], ["C", 0.85, 0.45, 0.1094], ["C", 0.95, 0.15, 0.1094], ["C", 0.05, 0.85, 0.1094], ["C", 0.15, 0.55, 0.1094], ["Si", 0.1, 0.1946, 0.0732], ["Si", 0.1968, 0.8964, 0.0716], ["Si", 0.3012, 0.5978, 0.0734], ["Si", 0.4001, 0.2998, 0.074], ["Si", 0.4979, 0.0026, 0.0741], ["Si", 0.6026, 0.7043, 0.0716], ["Si", 0.7001, 0.406, 0.0729], ["Si", 0.7979, 0.1004, 0.0732], ["Si", 0.9004, 0.8, 0.0701], ["Si", 0.0026, 0.4989, 0.0733], ["C", 0.1432, 0.0433, 0.0337], ["C", 0.4469, 0.1518, 0.0376], ["C", 0.353, 0.4479, 0.0373], ["C", 0.6574, 0.559, 0.0326], ["C", 0.5454, 0.8567, 0.0377], ["C", 0.8426, 0.9525, 0.0335], ["C", 0.7468, 0.254, 0.039], ["C", 0.0535, 0.3463, 0.0386], ["C", 0.9595, 0.6459, 0.0333], ["C", 0.251, 0.7441, 0.0353], ["Si", 0.9824, 0.0174, 0.9949], ["Si", 0.3003, 0.093, 0.0018], ["Si", 0.2073, 0.3789, 0.0031], ["Si", 0.5005, 0.5053, 0.0012], ["Si", 0.4011, 0.8009, 0.0014], ["Si", 0.6787, 0.9296, 0.9993], ["Si", 0.5946, 0.2161, 0.0032], ["Si", 0.8992, 0.2998, 0.0053], ["Si", 0.8216, 0.5843, 0.9937], ["Si", 0.1198, 0.6656, 0.9978], ["O", 0.6043, 0.2028, 0.6331], ["Ti", 0.3392, 0.3845, 0.5827], ["Ti", 0.6478, 0.6704, 0.7405], ["Ti", 0.1971, 0.6293, 0.8984], ["Al", 0.5256, 0.09, 0.5942], ["Al", 0.7804, 0.8545, 0.8207], ["O", 0.6635, 0.8243, 0.9593], ["Al", 0.2379, 0.0405, 0.5746], ["O", 0.9789, 0.9354, 0.9488], ["O", 0.8347, 0.718, 0.6261], ["O", 0.9372, 0.4432, 0.7204], ["Al", 0.6486, 0.7881, 0.9042], ["O", 0.4058, 0.5013, 0.7405], ["O", 0.2046, 0.9847, 0.8268], ["O", 0.5987, 0.2559, 0.762], ["O", 0.1458, 0.4342, 0.4868], ["O", 0.5281, 0.9048, 0.8811], ["O", 0.3095, 0.2611, 0.7912], ["N", 0.872, 0.9513, 0.4666], ["O", 0.254, 0.2384, 0.9755], ["Ti", 0.0331, 0.3724, 0.5294], ["O", 0.5462, 0.3584, 0.9757], ["O", 0.8532, 0.4286, 0.9753], ["N", 0.5828, 0.7198, 0.5706], ["O", 0.9473, 0.2669, 0.4881], ["N", 0.8211, 0.728, 0.7238], ["O", 0.4423, 0.0242, 0.7978], ["O", 0.6332, 0.6156, 0.8858], ["O", 0.0781, 0.0304, 0.5491], ["O", 0.4416, 0.1483, 0.4614], ["Al", 0.4134, 0.5774, 0.6788], ["O", 0.39, 0.7216, 0.4907], ["O", 0.338, 0.5637, 0.5519], ["Al", 0.3362, 0.3269, 0.851], ["O", 0.1201, 0.7159, 0.5833], ["O", 0.9272, 0.6388, 0.4616], ["Al", 0.4546, 0.3588, 0.7724], ["O", 0.739, 0.0103, 0.7957], ["O", 0.0371, 0.5432, 0.6382], ["N", 0.6349, 0.738, 0.8002], ["O", 0.1611, 0.3345, 0.5745], ["O", 0.2871, 0.7573, 0.8661], ["O", 0.3236, 0.8801, 0.5613], ["Ti", 0.6289, 0.4031, 0.6269], ["O", 0.1063, 0.0808, 0.7516], ["Ti", 0.7268, 0.8493, 0.5818], ["Ti", 0.3855, 0.99, 0.859], ["O", 0.376, 0.1686, 0.5736], ["O", 0.929, 0.5073, 0.5483], ["Ti", 0.8815, 0.8297, 0.6739], ["O", 0.346, 0.7025, 0.6369], ["O", 0.3152, 0.0205, 0.7152], ["O", 0.8839, 0.2273, 0.7808], ["O", 0.8854, 0.015, 0.7084], ["O", 0.3688, 0.4262, 0.6394], ["O", 0.5928, 0.5218, 0.6733], ["Al", 0.1607, 0.6882, 0.6427], ["O", 0.165, 0.513, 0.9723], ["O", 0.8062, 0.8379, 0.8784], ["Ti", 0.2355, 0.6067, 0.7552], ["O", 0.4419, 0.65, 0.9743], ["O", 0.945, 0.1705, 0.9756], ["Al", 0.9447, 0.7877, 0.9178], ["O", 0.3508, 0.9476, 0.9751], ["Ti", 0.719, 0.1015, 0.675], ["Al", 0.5934, 0.0766, 0.7719], ["Ti", 0.1287, 0.0517, 0.6831], ["Al", 0.4517, 0.9212, 0.6923], ["Ti", 0.994, 0.8984, 0.5161], ["O", 0.1276, 0.7381, 0.9479], ["O", 0.9583, 0.8774, 0.8022], ["Al", 0.7769, 0.3366, 0.75], ["O", 0.2641, 0.7749, 0.7755], ["N", 0.6384, 0.5559, 0.4712], ["Al", 0.4362, 0.8035, 0.5994], ["O", 0.5816, 0.8634, 0.464], ["O", 0.2131, 0.0311, 0.6328], ["O", 0.595, 0.0188, 0.7147], ["O", 0.0692, 0.8374, 0.6709], ["O", 0.7805, 0.263, 0.6946], ["N", 0.123, 0.777, 0.4911], ["O", 0.8537, 0.6641, 0.9478], ["Ti", 0.1339, 0.8062, 0.8216], ["O", 0.6445, 0.0024, 0.5615], ["O", 0.5496, 0.4251, 0.57], ["Ti", 0.9267, 0.057, 0.7682], ["Ti", 0.9587, 0.3844, 0.6628], ["O", 0.8715, 0.7894, 0.5484], ["Al", 0.9074, 0.5843, 0.7549], ["Ti", 0.6207, 0.5676, 0.8297], ["O", 0.2165, 0.614, 0.6974], ["Ti", 0.5258, 0.5925, 0.5285], ["O", 0.477, 0.4307, 0.8269], ["O", 0.7146, 0.241, 0.4629], ["O", 0.6408, 0.0797, 0.9755], ["O", 0.3747, 0.1669, 0.8758], ["O", 0.2396, 0.4603, 0.875], ["O", 0.058, 0.224, 0.6689], ["Al", 0.9532, 0.6391, 0.5864], ["O", 0.0651, 0.6101, 0.7833], ["O", 0.8108, 0.3991, 0.6223], ["N", 0.737, 0.5066, 0.7756], ["O", 0.4875, 0.9464, 0.6335], ["Al", 0.2462, 0.7255, 0.534], ["O", 0.7786, 0.9626, 0.6366], ["O", 0.0402, 0.7042, 0.8703], ["Al", 0.2738, 0.077, 0.7747], ["O", 0.4919, 0.7485, 0.7078], ["O", 0.3789, 0.4485, 0.4618], ["O", 0.1494, 0.0559, 0.459]]}, "definitions": "The barrier for holes is the channel's valence edge less the insulator's, and that for electrons is the insulator's conduction edge less the channel's. By our own rule, the glass's valence edge passes over one filled level for every 20 anions, which in oxides usually puts it 0.2 to 0.7 eV under the highest, and with nitrogen can put it further. Its conduction edge passes over up to as many empty levels that are spread over fewer than ten atoms.", "run_times": ["r²SCAN and HSE06 on the channel's crystal in our DFT code (8 atoms): 9 s on 16 vCPUs (AMD EPYC).", "melt, quench and vibrations of the glass with PET-MAD, 6 runs (112 atoms): 2,227 to 2,305 s each on 4 vCPUs (AMD EPYC).", "r²SCAN relaxation of the glass in our DFT code, 6 runs (112 atoms): 220 to 938 s each on 16 vCPUs (AMD EPYC).", "levels of the glass in our DFT code, once with HSE06 and twice with dielectric-dependent PBE0, 6 runs (112 atoms): 280 to 652 s each on 16 vCPUs (AMD EPYC).", "melt and quench of the insulator on the channel with PET-MAD, 10 runs (240 atoms): 618 to 1,605 s each on 16 vCPUs (AMD EPYC, Intel Xeon).", "r²SCAN relaxation of the stack in our DFT code, 10 runs (240 atoms): 84 to 164 s each on 16 vCPUs (AMD EPYC, Intel Xeon)."]}